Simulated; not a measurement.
{"material": "amorphous Zr₆₇B₁₉La₁₄", "nominal_atomic_percent": {"B": 19.0, "La": 14.0, "Zr": 67.0}, "how_its_cells_were_made": "The learned potential PET-MAD-S 1.6 cooled 6 melts of about 100 atoms (starting temperature 4000 to 4500 K) at 110 to 120 K/ps, with its pressure corrected to DFT's, to 45% of their starting temperature, and then to 300 K in a few ps. VASP, in r²SCAN at one k-point, without spin, then relaxed each glass's atoms and volume at 0 K. So fast a quench leaves more disorder than a real glass has, and the composition may really crystallise or unmix.", "cell": "Number 2 of 6. One cell's values scatter about the glass's.", "atoms_in_the_cell": {"B": 20, "La": 14, "Zr": 69}, "structure": {"method": "A learned potential's quench, relaxed in r²SCAN by VASP.", "cubic_cell_side_angstrom": 13.086, "positions_angstrom": {"B": [[11.06, 10.13, 9.11], [3.99, 8.54, 6.38], [1.16, 5.8, 5.21], [3.13, 6.82, 13.04], [8.7, 8.99, 7.45], [1.59, 7.46, 12.53], [6.58, 4.2, 2.92], [10.75, 6.3, 10.84], [0.46, 2.91, 13.01], [4.32, 8.55, 2.54], [3.9, 0.68, 7.94], [0.42, 0.58, 9.11], [7.01, 12.52, 1.42], [9.11, 1.54, 0.11], [9.63, 2.18, 1.68], [2.77, 0.37, 12.99], [8.9, 1.83, 3.28], [7.56, 4.71, 11.58], [5.74, 7.22, 10.65], [3.31, 0.58, 11.42]], "La": [[12.69, 8.11, 5.26], [9.25, 7.25, 5.39], [10.68, 9.37, 3.01], [12.42, 12.12, 3.38], [1.93, 10.36, 3.15], [12.73, 5.29, 7.77], [10.26, 3.76, 6.15], [4.5, 10.24, 8.36], [1.81, 4.18, 2.88], [12.9, 12.76, 6.64], [11.09, 6.57, 0.7], [2.91, 0.19, 5.35], [8.53, 9.26, 0.57], [4.4, 2.58, 3.52]], "Zr": [[11.73, 2.04, 8.58], [4.29, 5.79, 1.9], [5.85, 5.41, 4.79], [2.89, 9.14, 0.6], [1.38, 6.91, 2.0], [3.33, 7.3, 4.5], [12.06, 5.28, 4.17], [10.51, 10.38, 6.82], [11.38, 1.99, 3.45], [6.54, 7.82, 3.05], [6.38, 8.22, 6.03], [5.48, 7.79, 0.09], [8.34, 12.38, 12.25], [4.66, 6.63, 7.79], [4.86, 10.22, 4.58], [9.43, 12.86, 8.38], [8.78, 10.25, 9.76], [2.04, 7.28, 7.53], [1.86, 2.13, 8.03], [8.19, 6.98, 11.39], [6.14, 9.71, 11.16], [4.83, 5.13, 11.93], [0.07, 6.94, 10.66], [7.8, 2.29, 8.18], [12.05, 12.13, 10.14], [1.7, 4.93, 12.58], [7.19, 7.74, 8.78], [11.6, 1.27, 0.28], [12.08, 4.0, 11.26], [9.35, 0.12, 5.26], [11.13, 11.42, 13.08], [2.32, 12.38, 9.22], [9.46, 3.92, 12.86], [3.7, 11.35, 11.92], [1.26, 1.37, 1.55], [7.12, 2.38, 11.46], [7.55, 5.08, 7.14], [7.56, 11.02, 6.93], [7.1, 5.35, 0.92], [7.13, 2.12, 1.52], [5.69, 10.47, 1.49], [0.1, 9.38, 8.52], [7.28, 2.63, 4.91], [6.51, 12.71, 9.73], [1.2, 9.74, 11.12], [10.33, 7.66, 8.71], [0.42, 2.9, 5.5], [7.93, 10.53, 3.96], [2.95, 4.6, 6.13], [9.97, 1.49, 10.85], [13.0, 8.99, 0.66], [5.89, 0.17, 6.76], [2.07, 9.91, 6.11], [6.6, 13.04, 3.7], [6.21, 4.81, 9.63], [5.5, 0.22, 12.66], [4.33, 1.98, 9.94], [9.06, 4.33, 2.95], [3.29, 7.44, 10.68], [9.31, 12.82, 2.08], [12.02, 3.99, 1.44], [3.87, 12.73, 1.92], [2.56, 4.59, 9.59], [1.0, 11.81, 0.08], [11.09, 8.99, 11.29], [3.72, 2.54, 13.06], [1.12, 1.48, 11.25], [9.35, 4.56, 9.72], [4.99, 2.96, 7.2]]}}, "density": {"method": "The volume that VASP's r²SCAN gave after the learned potential's quench.", "known_error": "Against 31 measured amorphous metals it was 3% high on average, and its root-mean-square error in a change was 9%.", "g_per_cm3": 6.27}, "resistivity": {"method": "Calculated by the Kubo–Greenwood formula, in r²SCAN without spin, by our plane-wave PAW DFT code, at 500 eV on a shifted 3×3×3 mesh. The formula's delta function is broadened to a half-width of 0.1 eV at 1/e of its height. The conductivity is averaged over the axes. The structure is VASP's relaxed one, with no thermal motion, so the temperature enters only by the Fermi function. Spin–orbit coupling, localisation beyond the cell, and a real sample's impurities, voids and surfaces are left out.", "known_error": "It narrowly missed our bar on 93 measured amorphous metals with under 40% of Mn, Fe and Co. It was about 10% low on average, and the root-mean-square error of the logarithm was 26% (32% among films), against 53% for one constant. By a split made afterwards, the 71 that are based on transition metals give 21% against 28%, with 83% of clearly different pairs in the right order, where our bar is 85%. All ten that measure over 300 µΩ cm came out at 0.4 to 0.7 of that. Only one of the 93 held nitrogen, and none was a boride or phosphide of an early transition metal.", "cautions": ["Some of these results are doubtful; see the notes after them."], "at_300_k_microohm_cm": 175.0, "at_other_broadenings_microohm_cm": {"0.05 eV": 189.0, "0.2 eV": 166.0, "0.4 eV": 161.0}, "notes_on_the_results": {"cautions": ["In this cell, the program found no broadening at which the conductivity is level at 300 K.", "Among the checked alloys that were calculated at 100 to 200 µΩ cm, one constant did as well as this method (22%), so a small difference from another such alloy may not be real."]}}, "density_of_states": {"method": "Our sums over the same levels, in r²SCAN without spin, by our plane-wave PAW DFT code, each broadened by exp(−x²/s²) with s = 0.15 eV, and counting both spins.", "known_error": "It wasn't checked against measurements. A measured Sommerfeld coefficient is larger than the bare one, by the electrons' coupling to vibrations and spins.", "at_the_fermi_level_per_ev_and_atom": 0.93}, "run_times": ["r²SCAN ground state and Kubo–Greenwood sums in our DFT code (103 atoms): 444 s on 16 vCPUs (AMD EPYC)."]}